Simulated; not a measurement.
{"formula": "BaSn2O3", "space_group": "Pnna", "property": "effective masses", "method": {"name": "r²SCAN without spin–orbit coupling or phonons, as the bare bands' conductivity masses, averaged over each edge's carriers at 300 K", "program": "The DFT code and BoltzTraP2 26.3.1", "known_error": "In our tests against HSE06 with spin–orbit coupling, r²SCAN's mean masses were 8% off for the electrons of 12 semiconductors and 13% off for the holes of nine, which were mostly too light."}, "notes": ["A carrier's mass is the harmonic mean over directions.", "The distance to the next band is the least at one k-point, among the states within 0.1 eV of the edge.", "Coordinates of k are in the reciprocal axes of the conventional cell.", "The remaining notes are on the crystal's structure and ground state.", "The gap in r²SCAN is typically 20 to 30% too narrow, by our tests."], "caution": "The crystal's structure or ground state is in some doubt; see the notes after the results.", "structure": {"cell": {"a": 11.06, "b": 8.102, "c": 5.609}, "sites": [["Ba", "4d", 0.2363, 0.25, 0.25], ["Sn", "8e", 0.0738, 0.0062, 0.744], ["O", "4d", 0.6259, 0.25, 0.25], ["O", "8e", 0.1045, 0.5218, 0.1219]], "relaxed_in": "r²SCAN", "starting_structure": "a calculated one from the Open Quantum Materials Database"}, "values": {"electron_mass_mₑ": 0.69, "electron_masses_by_direction_mₑ": {"along a": 0.41, "along c": 0.54, "along b": 22}, "electron_density_of_states_mass_mₑ": 2.5, "effective_density_of_conduction_states_at_300_K_per_cm3": 1e+20, "conduction_bottom_at": "near k = (0, 0, 0.48)", "distance_to_the_next_conduction_band_eV": 0.0, "hole_mass_mₑ": 0.6, "hole_masses_by_direction_mₑ": {"along b": 0.35, "along a": 0.65, "along c": 1.7}, "hole_density_of_states_mass_mₑ": 1.1, "effective_density_of_valence_states_at_300_K_per_cm3": 2.9e+19, "valence_top_at": "near k = (0, 0, 0.2)", "distance_to_the_next_valence_band_eV": 0.49}, "ground_state": {"method": "r²SCAN", "program": "dft", "energy_above_hull_meV_per_atom": 101, "magnetic_order": "none"}, "notes_on_the_results": {"notes": ["The remaining notes are on the crystal's structure and ground state.", "Another structure of this formula, one from OQMD in space group C2/c, lies 17 meV per atom below the crystal."]}, "run_times": {"this_property": ["r²SCAN single point with band energies, 6 runs (24 atoms, 16 k-points): from 12 s (bands at 28 k-points) to 49 s (bands at 320 k-points) on 16 vCPUs (AMD EPYC), summing to 3.5 min.", "r²SCAN single point with band energies (24 atoms, 16 k-points, bands at 2 k-points): 16 s on 4 vCPUs (AMD EPYC).", "BoltzTraP2, band interpolation and Boltzmann transport (24 atoms, 4 bands, 639 irreducible k-points): 9 s on 4 vCPUs (AMD EPYC).", "Together these used 57 vCPU-minutes."]}}